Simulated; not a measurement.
{"formula": "Fe5Co6Al", "space_group": "Immm", "property": "plasma frequency and Fermi velocity", "method": {"name": "r²SCAN", "program": "The DFT code and BoltzTraP2 26.3.1", "known_error": "In our tests on 28 metals, its plasma frequencies missed the measured ones by 13% in the median and were mostly too high, most of all in the magnets Fe and FeSn, at 1.7 and 2.6 times the measured."}, "notes": ["BoltzTraP2 interpolated the bands from 1734 irreducible k-points. The sums over the Fermi surface are at 300 K, without spin–orbit coupling. The plasma frequency is Drude's, unscreened. All electrons are taken to have one mean free path λ, which isn't calculated. Correlations that make electrons heavier are left out.", "These are the figures of the magnetic order that is given, and can change much with that order.", "The remaining notes are on the crystal's structure and ground state.", "r²SCAN puts the magnetic metals Cr, Fe and Co too low in energy beside many of their compounds, so one that has been made can seem unstable, most of all where that element is among its competing phases.", "r²SCAN can give a metal moments that are too large, or that the real one lacks, and can choose the wrong order."], "values": {"plasma_frequency_eV": 5.93, "rms_fermi_velocity_1e5_m_per_s": 9.04, "resistivity_times_mean_free_path_1e-16_ohm_m2": 13.7, "lowest_plasma_frequency_eV": 5.79, "highest_plasma_frequency_eV": 6.08, "resistivity_times_mean_free_path_along_best_axis_1e-16_ohm_m2": 13.0, "resistivity_times_mean_free_path_along_worst_axis_1e-16_ohm_m2": 14.8, "spin_polarisation_of_current_percent": 94}, "structure": {"cell": {"a": 4.015, "b": 5.678, "c": 12.056}, "sites": [["Fe", "2a", 0, 0, 0], ["Fe", "4i", 0, 0, 0.3353], ["Fe", "4j", 0.5, 0, 0.1671], ["Co", "4h", 0, 0.2561, 0.5], ["Co", "8l", 0, 0.2468, 0.169], ["Al", "2d", 0.5, 0, 0.5]], "relaxed_in": "r²SCAN", "starting_structure": "a calculated one from the Alexandria database"}, "ground_state": {"method": "r²SCAN", "program": "dft", "energy_above_hull_meV_per_atom": 1, "magnetic_order": "ferromagnetic"}, "notes_on_the_results": {"notes": ["The plasma frequency is 6.08 eV along a, 5.93 along b and 5.79 along c, with a root mean square of 5.93.", "The resistivity times λ is 13.0 × 10⁻¹⁶ Ω m² along a, 13.6 along b and 14.8 along c, with a harmonic mean of 13.7.", "The mean plasma frequency is 5.84 eV for the majority spin and 1.07 eV for the minority spin, which add in squares. In these sums the two spins have 0.14 and 0.05 states per eV and atom, with root-mean-square velocities of 10.2 and 3.31 × 10⁵ m/s. With one relaxation time, the current's spin polarisation is 94%, in favour of the majority spin."]}, "run_times": {"this_property": ["r²SCAN single point with band energies, 13 runs (12 atoms, 576 k-points, spin-polarised): from 22 s (bands at 98 k-points) to 55 s (bands at 320 k-points) on 16 vCPUs (AMD EPYC), summing to 8.1 min.", "BoltzTraP2, band interpolation and Boltzmann transport, 4 runs (12 atoms): from 18 s (13 bands, 98 irreducible k-points) to 26 s (14 bands, 1,734 irreducible k-points) on 4 vCPUs (AMD EPYC), summing to 88 s.", "Together these used 2.3 vCPU-hours."]}}